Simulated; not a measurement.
{"formula": "Zn2PN3", "space_group": "Cmc2_1", "property": "surface energy and band edges", "of": {"face": "(0 1 0)", "termination": "N, with Zn2P at 0.22 Å beneath it as cut"}, "method": {"name": "r²SCAN on a slab, with HSE06 for the band edges that are marked so", "program": "dft", "known_error": "In our tests on ten faces, ionisation energies were on average 0.4 eV off in HSE06 and 0.8 in r²SCAN, and up to 1.1 and 1.7 too low (MgO), and seven faces' affinities 0.3 and 0.4 eV off on average, and up to 0.9 and 1.2; the surface energy is untested."}, "notes": ["The band edges are the crystal's own, and leave out the face's states in the gap.", "The cut breaks 8.7 Zn–N (2.00 Å) and 4.3 P–N (1.70 Å) bonds per nm², for the two new faces together.", "The slab is bare and stoichiometric. A learned potential (PET-OMat) chose its cut and starting positions, from which r²SCAN relaxed it, with its middle held. A reconstruction may have been missed.", "The remaining notes are on the crystal's structure and ground state.", "The gap in r²SCAN is typically 20 to 30% too narrow, by our tests."], "values": {"surface_energy_J_per_m2": 1.59, "ionisation_energy_eV": 5.68, "electron_affinity_eV": 2.56, "ionisation_energy_hse06_eV": 6.22, "electron_affinity_hse06_eV": 2.05, "gap_at_face_eV": 2.59, "empty_surface_states_below_conduction_bottom_eV": 0.54, "tensile_surface_stress_averaged_over_directions_N_per_m": -1.9, "outer_atoms_move_out_from_slab_middle_A": {"N": -0.12}}, "structure": {"cell": {"a": 9.329, "b": 5.448, "c": 4.931}, "sites": [["Zn", "8b", 0.1649, 0.1593, 0], ["P", "4a", 0, 0.3401, 0.4871], ["N", "4a", 0, 0.3811, 0.8335], ["N", "8b", 0.1445, 0.1958, 0.4043]], "relaxed_in": "r²SCAN", "starting_structure": "a calculated one from the Materials Project", "slab": {"atoms": 72, "thickness_A": 16.3, "surface_cell": {"a": 4.93, "b": 9.33, "gamma": 90.0}}}, "ground_state": {"method": "r²SCAN", "program": "dft", "energy_above_hull_meV_per_atom": 0, "magnetic_order": "none"}, "run_times": {"this_property": ["The learned potential PET-OMat, first guess at the structure, which DFT may not use (12 atoms): 13 s on 4 vCPUs (Intel Xeon).", "The learned potential PET-OMat, screening and relaxations of candidate slabs, 4 runs (at most 128 atoms): from 1.9 min (1 face) to 12 min (12 faces) on 16 vCPUs, summing to 19 min.", "r²SCAN relaxation in a fixed cell, 6 runs (cell with vacuum): from 28 s (36 atoms, 12 k-points, 4 steps) to 5.0 min (72 atoms, 8 k-points, 5 steps) on 16 vCPUs (AMD EPYC), summing to 12 min.", "r²SCAN single point, 9 runs: from 5 s (12 atoms, 80 k-points) to 68 s (48 atoms, 6 k-points, cell with vacuum) on 4 vCPUs, summing to 3.7 min.", "r²SCAN single point, 11 runs: from 13 s (36 atoms, 20 k-points, cell with vacuum) to 48 min (120 atoms, 60 k-points, cell with vacuum) on 16 vCPUs, summing to 70 min.", "r²SCAN single point with band energies, 3 runs (cell with vacuum): from 1.8 min (60 atoms, 20 k-points, bands at 28 k-points) to 4.7 min (72 atoms, 15 k-points, bands at 18 k-points) on 16 vCPUs (AMD EPYC), summing to 10 min.", "r²SCAN single point with band energies, 2 runs (12 atoms, bands at 1 k-point): 7 s (48 k-points) and 9 s (64 k-points) on 4 vCPUs.", "HSE06 single point, 4 runs: from 24 s (12 atoms, 48 k-points) to 6.4 min (48 atoms, 6 k-points, cell with vacuum) on 16 vCPUs (AMD EPYC), summing to 12 min.", "Together these used 33 vCPU-hours.", "These runs were for 5 cuts of its faces together."]}}